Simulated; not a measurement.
{"formula": "MnO2", "space_group": "I4/m", "property": "band gap and magnetic moments under pressure", "method": {"name": "r²SCAN+U (U = 1.7 eV on Mn), from cells of slightly less and more volume with the shape and atoms relaxed, at 0 K", "program": "dft", "known_error": "In our tests of r²SCAN on nine mostly stiff crystals without moments, the gap's dE/d ln V was on average 1.0 eV from the measured one and its dE/dP 7 meV per GPa, though a soft crystal's error per GPa can be many times that, and those tests say nothing of a magnet's slopes."}, "notes": ["The remaining notes are on the crystal's structure and ground state.", "In our tests on oxides, the gap in r²SCAN with a U missed measured ones by 0.5 eV on average, and was about as often too wide as too narrow.", "r²SCAN+U can choose the wrong magnetic order, or give one to a crystal that really has none."], "caution": "The crystal's structure or ground state is in some doubt; see the notes after the results.", "structure": {"cell": {"a": 9.717, "c": 2.863}, "sites": [["Mn", "8h", 0.1513, 0.3323, 0], ["O", "8h", 0.0426, 0.6624, 0], ["O", "8h", 0.2966, 0.6555, 0]], "relaxed_in": "r²SCAN+U (U = 1.7 eV on Mn)", "starting_structure": "a calculated one from the Materials Project"}, "values": {"gap_slope_with_pressure_meV_per_GPa": 22.5, "gap_slope_with_log_volume_eV": -3.06, "least_direct_gap_slope_with_log_volume_eV": -3.24, "log_moment_slope_with_log_volume": 0.52, "hydrostatic_bulk_modulus_GPa": 136}, "measured": ["Measured on MnO2 (pyrolusite, P42/mnm): bulk modulus 260 GPa (isothermal).", "Measured on MnO2 (phase not stated): bulk modulus 340 GPa (polycrystal, adiabatic, Birch-Murnaghan fit, initial density 4.31 g/cm3, shock-wave Hugoniot)."], "ground_state": {"method": "r²SCAN+U", "program": "dft", "energy_above_hull_meV_per_atom": 8, "band_gap_eV": 1.87, "magnetic_order": "antiferromagnetic"}, "notes_on_the_results": {"notes": ["With 2% less and more volume (steps of 0.02 in ln V), and the shape and atoms relaxed, in the same magnetic order, the pressure changes by +2.82 and −2.61 GPa, which is a bulk modulus of 136 GPa. Each 1% of volume changes a by 0.40% and c by 0.20%.", "The r²SCAN+U gap changes by +59 meV when squeezed and by −64 meV when stretched, so dE/d ln V is −3.06 eV and dE/dP is 22.5 meV per GPa.", "The least direct gap changes by +61 meV when squeezed and by −68 meV when stretched, so its dE/d ln V is −3.24 eV and its dE/dP is 23.9 meV per GPa.", "The integral of the spin density's size, which is 1.06 μB per atom, changes by −1.00% when squeezed and by +1.07% when stretched, so d ln m/d ln V is 0.52.", "The remaining notes are on the crystal's structure and ground state.", "The crystal lies 8 meV per atom above another structure of this formula, a measured one (COD 1514234) in space group P4_2/mnm."]}, "run_times": {"this_property": ["r²SCAN+U relaxation in a fixed cell, 5 runs (12 atoms, 324 k-points, spin-polarised): from 15 s (1 step) to 32 s (4 steps) on 16 vCPUs (AMD EPYC), summing to 1.9 min.", "r²SCAN+U single point with band energies, 3 runs (12 atoms, 324 k-points, bands at 77 k-points, spin-polarised): 10 to 17 s each on 16 vCPUs (AMD EPYC), summing to 40 s.", "Together these used 42 vCPU-minutes."]}}